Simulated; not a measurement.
{"formula": "Ca5P3", "space_group": "I4/mcm", "property": "band gap", "method": {"name": "HSE06, without phonons or spin–orbit coupling", "program": "dft", "known_error": "We have no test on such magnets, and in our tests on 44 magnetic insulators of 3d metals HSE06 missed the measured gap by 0.7 eV on average."}, "notes": ["Whether the gap is direct is judged in the zone of the magnetic cell, which is twice as large as the crystal's primitive cell and folds its bands.", "The remaining notes are on the crystal's structure and ground state.", "r²SCAN+rVV10 can choose the wrong magnetic order, or give one to a crystal that really has none."], "structure": {"cell": {"a": 7.776, "c": 13.055}, "sites": [["Ca", "4c", 0, 0, 0], ["Ca", "16l", 0.1546, 0.6546, 0.1379], ["P", "4a", 0, 0, 0.25], ["P", "8h", 0.3451, 0.8451, 0]], "relaxed_in": "r²SCAN+rVV10", "starting_structure": "a calculated one from the Open Quantum Materials Database"}, "values": {"band_gap_eV": 0.94, "gap_type": "indirect", "least_direct_gap_eV": 1.04}, "ground_state": {"method": "r²SCAN+rVV10", "program": "dft", "energy_above_hull_meV_per_atom": 53, "band_gap_eV": 0.75, "magnetic_order": "antiferromagnetic"}, "notes_on_the_results": {"notes": ["The remaining notes are on the crystal's structure and ground state.", "The crystal lies 53 meV per atom above another structure of this formula, one built by analogy with a form of Ca₅As₃, in space group P6_3/mcm.", "Each spin is spread over several atoms or lies between them. The spin density's absolute value adds up to 0.90 μB per formula unit, and the moments within atomic spheres, without their signs, to 0.16. The state that counts as parallel spins has a net moment of 1.00 μB per formula unit."]}, "run_times": {"this_property": ["HSE06 single point with band energies (32 atoms, 8 k-points, bands at 6 k-points, spin-polarised): 73 s on 32 vCPUs (Intel Xeon)."]}}